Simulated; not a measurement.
{"material": "amorphous Si₅₁Al₄₁Ti₈ oxide", "family": "silicate, aluminate and oxynitride glasses", "design": {"Al": 41, "Mg": 0, "Sr": 0, "La": 0, "Y": 0, "Sc": 0, "Ta": 0, "Ti": 8, "nitrogen": 0}, "nominal_atomic_percent": {"Si": 18.25, "Al": 14.67, "Ti": 2.86, "O": 64.22}, "method": "A learned potential (a NEP fitted to r²SCAN) cooled 16 melts of about 400 atoms from 3678 K at 7 K/ps in LAMMPS. Anions were kept from pairing in the melts, and any percentage of N in the name is of the anions. The densities and neighbours are the potential's, at 300 K, over the 16 that stayed amorphous. The mean coordination counts the anions around a cation, which lie within 2.4 Å of Al, 2.1 Å of Si and 2.55 Å of Ti. The neighbours are counted in the same way. The rest are means over small cells, which the potential quenched faster. r²SCAN in the DFT code relaxed the atoms without spin, in a cell whose volume the potential had set, and HSE06 was run on the result. A gap lies between a cell's highest filled and lowest empty levels at Γ, so tail and defect states count. The formation energy is from the elements' crystals and O₂ and N₂ molecules, with no correction. The quench is many orders of magnitude faster than any real melt's, and the glass has no hydrogen or pores, so a deposited film may be denser or lighter. This composition may crystallise or unmix when it is really melted.", "check_against_measurements": {"summary": "This method's density was compared with 56 measurements on bulk silicate, aluminate and oxynitride glasses, of which 23 were new after the potential's last refit. It was 4% low on average and 11% low at worst, in the only glass with Ta, and a change between two glasses was off by 3.7% (root mean square). Only one glass had Ti, and every one with nitrogen also had Mg, Sr, Sc, Y or La. The number density is the same quantity over the known mean mass, so it has the same errors. No deposited film was compared, and nor was any gap, formation energy or coordination number.", "properties": {"density": {"bar": "met", "least_change_taken_as_resolved": "8%"}, "number density": {"bar": "met", "least_change_taken_as_resolved": "8%"}}}, "density_g_per_cm3": {"mean": 2.475, "standard_error": 0.013}, "atoms_per_nm3": {"mean": 71.918, "standard_error": 0.394}, "mean_coordination": {"mean": 4.166, "standard_error": 0.006}, "formation_energy_ev_per_atom": {"mean": -2.997, "standard_error": 0.007}, "r2scan_gap_ev": {"mean": 3.189, "standard_error": 0.204}, "hse06_gap_ev": {"mean": 4.56, "standard_error": 0.205}, "each_glass_density_g_per_cm3": [2.52, 2.408, 2.504, 2.386, 2.516, 2.514, 2.421, 2.548, 2.443, 2.393, 2.495, 2.443, 2.454, 2.545, 2.5, 2.515], "neighbours": {"Al": {"O": {"number": 4.249, "distance_angstrom": 1.806}}, "Si": {"O": {"number": 4.003, "distance_angstrom": 1.628}}, "Ti": {"O": {"number": 4.77, "distance_angstrom": 1.926}}}, "small_cells": {"asked": 6, "relaxed": 6, "with_hse06": 6, "whose_relaxation_ended_early": 0, "with_crystalline_order": 0}, "run_times": ["a learned potential's quench at 7 K/ps in LAMMPS, 4 melts to a run, 4 runs (397 to 402 atoms): 4,679 to 5,575 s each on 4 vCPUs (AMD EPYC, Intel Xeon).", "a learned potential's quench of 6 small cells in LAMMPS (81 atoms): 143 s on 4 vCPUs (AMD EPYC).", "r²SCAN relaxation, 6 runs (81 atoms): 20 to 84 s each on 16 vCPUs (AMD EPYC).", "r²SCAN single point, 6 runs (81 atoms): 5 to 9 s each on 16 vCPUs (AMD EPYC, Intel Xeon).", "HSE06 single point, 6 runs (81 atoms): 14 to 32 s each on 16 vCPUs (AMD EPYC, Intel Xeon)."]}